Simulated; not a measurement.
{"film": "amorphous SiO₂ with one OH group to six Si", "guest": "Ti", "charge": "+1", "method": "Plane-wave PAW DFT in our DFT code, at Γ, in fixed periodic cells with one added atom of the guest. Many starts were proposed by a learned potential, and r²SCAN found every structure here, with a cutoff of 330 eV, coarse grids and a held total spin. Energies are single points at those structures, with a free spin and the program's search for lower electronic states, in r²SCAN, r²SCAN+rVV10 and PBEsol at 570 eV, and in HSE06 and DD-PBE0 at 510 eV. (The cutoffs are smooth, and the program's warnings quote their upper ends, 10% higher.) Another method may prefer another site, spin or path than r²SCAN's. DD-PBE0 is PBE0 with 1/ε∞ of exact exchange, here 0.47. A full shell with a wide gap was tested for a magnetic state only in r²SCAN. There is no spin–orbit coupling, and no thermal or zero-point term. A cell's highest filled and lowest empty Kohn–Sham levels are given where they lie at the guest, shifted for its images, which can put them outside the gap.", "cells": "The film is modelled by 5 periodic cells, with no surface, which were chosen from 12 for a low energy and a wide gap. Each was built from chosen groups, with no dangling bond, by Wooten, Winer and Weaire's bond switching on our own rough springs, at a chosen 2.15 g/cm³, so its chemistry is assumed, and a deposited film has more defects. The learned potential PET-MAD-S 1.6 then relaxed each, with or without a brief anneal, and kept whichever of 60 or more local disturbances lowered it, and r²SCAN+rVV10 relaxed it to zero stress. This record uses 3 of them.", "check_against_measurements": "This film and charge haven't been checked. In the method's main check, which it missed, singly charged ions' barriers in SiO₂ and As₂Se₃ were about a quarter too low. Six looser comparisons were from 56% too low to 31% too high, and four disputed or doubtful measurements were missed by factors of 2 to 9.", "known_errors": "Cells' barriers scatter by a median 21% of their mean. A missed chain leaves a barrier too high, and a missed site too low. Searched twice as hard from another seed, 11 barriers under 2.8 eV moved by a mean of 7% (37% at worst). Higher ones are usually too high: 11 moved by a mean of 12% (39% at worst), mostly downwards. The RPA, at r²SCAN's structures, differed from 113 full shells' barriers by a mean of 4%, and VASP's r²SCAN from 14 barriers by 1%. In cells four times as large, 9 barriers at charge +1 moved by a mean of 1.4%, and 3 other saddles weren't found again. Real films have rarer and deeper traps, and other defects, than a few small cells do.", "film_alone": {"atoms_in_a_cell": {"Si": 36, "O": 75, "H": 6}, "density_g_per_cm3": 2.2, "r²SCAN_permittivity_at_Γ_as_a_median_of_three_cells": {"static": 3.94, "optical": 2.13}, "gap_at_Γ_eV": {"r²SCAN": 6.36, "r²SCAN+rVV10": 6.23, "PBEsol": 5.64, "HSE06": 7.5, "DD-PBE0": 10.59}}, "definitions": "A cell's barrier is the highest top on the lowest chain of hops found that takes the guest from its lowest site to a site at least 10 Å away, and counts from the lowest site. The search, in r²SCAN, pulled the guest from the low sites in many directions, ran elastic bands between some of them, converged the saddles that mattered, and relaxed to both sides of each. The other methods were run only at the first site and r²SCAN's one or two highest tops, so they can miss their own highest. It's that atom's own barrier, with no field and no other defect. The charge is the whole cell's, and the barrier has no correction for its images. The film's strain energy is that of its atoms as they stand, with the guest taken away, over the untouched film. Its lasting change compares the last site with the first, each emptied and relaxed. Two of the film's atoms count as bonded up to 0.33 Å over their covalent radii's sum, unless both are Si, Ge, B or P and they share two or more N, O or C neighbours. A bond is listed as broken or made only if their distance also changes by over 0.5 Å, and a metal's contacts with metals, Si or Ge aren't listed.", "this_charge's_mean_energy_over_the_stablest_at_mid-gap_eV": {"r²SCAN": 0.0, "HSE06": 0.0}, "mean_barrier_eV": {"r²SCAN": 4.06, "r²SCAN+rVV10": 4.04, "PBEsol": 3.89, "HSE06": 4.06, "DD-PBE0": 4.21}, "methods_spread_percent_of_r²SCAN's": 8, "methods_agree_on_the_cells'_order": false, "rates": {"about": "log₁₀ of the rate a second of such a move, from each method's mean barrier, with an assumed prefactor of 10¹³ a second, no field, and the film and the charge unchanged. An error of 0.2 eV is 1.5 powers of ten at 400 °C.", "100 °C": {"r²SCAN": -41.8, "r²SCAN+rVV10": -41.6, "PBEsol": -39.5, "HSE06": -41.8, "DD-PBE0": -43.9, "r²SCAN's_slowest_and_fastest_cells": [-42.9, -40.6]}, "400 °C": {"r²SCAN": -17.4, "r²SCAN+rVV10": -17.2, "PBEsol": -16.1, "HSE06": -17.4, "DD-PBE0": -18.5, "r²SCAN's_slowest_and_fastest_cells": [-18.0, -16.7]}}, "by_cell": {"cell 1": {"search": "8 paths that a learned potential proposed, 626 pulls (186 of them drawing together atoms of the film that had lost a bond) and 28 bands met 434 sites and 50 converged saddles, in 36,344 force calls, of which the last 2,315 gained little or nothing.", "barrier_eV": {"r²SCAN": 4.14, "r²SCAN+rVV10": 4.12, "PBEsol": 3.88, "HSE06": 4.25, "DD-PBE0": 4.68}, "r²SCAN": {"lowest_site": {"film's_bonds_changed": {"broken": {"O–H": 2}, "made": {"H–H": 1}}, "neighbours_Å": "O 1.81, O 1.85, H 2.09, H 2.10, O 2.20, O 2.23, O 2.28", "guest's_Bader_charge_e": 2.0, "cell's_moment_μB": 1.0, "guest's_Hirshfeld_moment_μB": 0.86, "highest_filled_level": {"over_the_film's_valence_edge_eV": 2.11, "share_on_the_guest": 0.74}, "lowest_empty_level": {"over_the_film's_valence_edge_eV": 3.65, "share_on_the_guest": 0.76}, "film's_strain_energy_eV": 7.43, "atoms_within_3.6_Å_of_the_guest_xyz": "O 1.80 0.10 -0.20; O -0.73 -1.67 -0.29; H -0.19 0.60 -2.00; H -0.06 -0.14 -2.09; O -2.09 0.67 0.11; O -0.31 -0.39 2.17; O 0.32 1.84 1.31; H -2.14 1.63 0.28; Si 0.37 1.01 2.74; Si -2.05 -2.37 0.28; Si 3.12 -0.80 0.11; Si -1.71 -0.96 2.87; Si -0.01 3.38 0.86; Si -3.49 -0.04 -0.49; O -2.27 -2.08 1.87"}, "highest_top": {"distance_from_the_lowest_site_Å": 9.9, "film's_bonds_changed_since_then": {"broken": {"Si–O": 1, "H–H": 1}, "made": {"Si–H": 1, "O–H": 1}}, "neighbours_Å": "O 1.62, O 2.16, O 2.27, O 2.27", "guest's_Bader_charge_e": 1.73, "cell's_moment_μB": 1.0, "guest's_Hirshfeld_moment_μB": 0.94, "highest_filled_level": {"over_the_film's_valence_edge_eV": 2.61, "share_on_the_guest": 0.84}, "lowest_empty_level": {"over_the_film's_valence_edge_eV": 4.83, "share_on_the_guest": 0.5}, "film's_strain_energy_eV": 7.69, "atoms_within_3.6_Å_of_the_guest_xyz": "O 0.66 1.37 0.56; O -1.57 1.15 -0.93; O -2.04 -0.31 0.94; O 0.63 0.67 -2.08; Si -2.60 1.13 0.34; Si -0.77 1.52 -2.33; O 0.17 -2.67 1.15; O 2.68 -0.40 1.08; Si 2.30 0.90 -2.17; O 2.93 -0.41 -1.51; Si 3.16 -1.30 -0.17; O 2.27 -2.62 -0.37; Si -2.36 -1.10 2.37; O -0.98 -1.37 3.11; O -2.35 2.25 1.43; Si 2.38 -0.15 2.66; O 1.57 1.22 2.97"}, "hops": [{"top_eV": 2.78, "top_is": "the highest point of a pull or a band, as no saddle converged", "neighbours_at_the_top_Å": "O 1.77, O 2.06, O 2.10, O 2.33, O 2.44, O 2.71", "next_site_eV": 1.65, "neighbours_there_Å": "O 1.78, O 2.00, O 2.19, O 2.24, O 2.32, O 2.47", "guest_moves_Å": 3.2, "film's_largest_move_Å": 1.9, "lesser_sites_passed": 7}, {"top_eV": 3.84, "top_is": "the highest point of a pull or a band, as no saddle converged", "neighbours_at_the_top_Å": "H 1.78, O 1.95, O 2.05, O 2.27, O 2.33, O 2.33, O 2.83", "next_site_eV": 0.93, "neighbours_there_Å": "H 1.73, O 1.83, O 2.11, O 2.13, O 2.23, O 2.37", "guest_moves_Å": 3.2, "film's_largest_move_Å": 2.6, "lesser_sites_passed": 2}, {"top_eV": 3.34, "top_is": "the highest point of a pull or a band, as no saddle converged", "neighbours_at_the_top_Å": "H 1.67, O 1.80, O 2.23, O 2.27, O 2.51, O 2.61", "next_site_eV": 1.87, "neighbours_there_Å": "O 1.85, O 1.86, H 2.06, O 2.19, O 2.26, O 2.36", "guest_moves_Å": 3.2, "film's_largest_move_Å": 5.2, "lesser_sites_passed": 2}, {"top_eV": 4.12, "neighbours_at_the_top_Å": "O 1.78, O 2.11, O 2.12, H 2.12, O 2.38", "next_site_eV": 2.11, "neighbours_there_Å": "O 1.82, O 1.84, O 2.09, O 2.33, O 2.38", "guest_moves_Å": 1.5, "film's_largest_move_Å": 2.1, "lesser_sites_passed": 3}, {"top_eV": 3.98, "top_is": "the highest point of a pull or a band, as no saddle converged", "neighbours_at_the_top_Å": "O 1.68, O 2.23, O 2.31, O 2.59, O 2.79", "next_site_eV": 2.49, "neighbours_there_Å": "O 1.62, O 2.20, O 2.31, O 2.32, O 2.38", "guest_moves_Å": 2.6, "film's_largest_move_Å": 2.8, "lesser_sites_passed": 1}, {"top_eV": 4.14, "neighbours_at_the_top_Å": "O 1.62, O 2.16, O 2.27, O 2.27", "next_site_eV": 3.21, "neighbours_there_Å": "O 1.64, O 2.19, O 2.33, O 2.39, O 2.45, O 2.47", "guest_moves_Å": 6.7, "film's_largest_move_Å": 5.9, "lesser_sites_passed": 5}], "film's_bonds_changed_at_the_end": {"broken": {"Si–O": 1, "H–H": 1}, "made": {"Si–H": 1, "O–H": 1}}, "lasting_change_in_the_film_eV": -0.71}}, "cell 2": {"search": "10 paths that a learned potential proposed, 354 pulls (46 of them drawing together atoms of the film that had lost a bond) and 12 bands met 268 sites and 42 converged saddles, in 17,835 force calls, of which the last 7,814 gained little or nothing.", "barrier_eV": {"r²SCAN": 3.97, "r²SCAN+rVV10": 3.96, "PBEsol": 3.74, "HSE06": 3.8, "DD-PBE0": 3.83}, "r²SCAN": {"lowest_site": {"film's_bonds_changed": {"broken": {"O–H": 2}, "made": {"H–H": 1}}, "neighbours_Å": "O 1.79, O 1.81, H 2.04, O 2.15", "guest's_Bader_charge_e": 1.98, "cell's_moment_μB": 1.0, "guest's_Hirshfeld_moment_μB": 0.88, "highest_filled_level": {"over_the_film's_valence_edge_eV": 1.75, "share_on_the_guest": 0.75}, "lowest_empty_level": {"over_the_film's_valence_edge_eV": 3.53, "share_on_the_guest": 0.75}, "film's_strain_energy_eV": 7.17, "atoms_within_3.6_Å_of_the_guest_xyz": "O 1.19 0.18 -1.33; O -1.69 -0.46 -0.47; H 0.55 1.66 1.06; H 0.81 1.12 1.54; O 0.48 -1.76 1.13; Si -2.11 -0.31 -2.05; O 0.07 -2.83 -1.20; O -1.66 2.59 -0.24; Si 1.03 -2.99 0.07; O -1.68 1.20 -2.48; O 0.04 -0.24 3.24; Si 0.21 -1.80 2.80; Si 2.15 0.18 -2.65; O -1.26 -1.38 -2.92"}, "highest_top": {"distance_from_the_lowest_site_Å": 7.8, "film's_bonds_changed_since_then": {"broken": {"H–H": 1}, "made": {"Si–O": 1, "O–H": 1}}, "neighbours_Å": "H 1.67, O 1.87, O 2.08, O 2.45", "guest's_Bader_charge_e": 1.86, "cell's_moment_μB": 1.0, "guest's_Hirshfeld_moment_μB": 0.98, "highest_filled_level": {"over_the_film's_valence_edge_eV": 1.1, "share_on_the_guest": 0.87}, "lowest_empty_level": {"over_the_film's_valence_edge_eV": 2.67, "share_on_the_guest": 0.8}, "film's_strain_energy_eV": 8.07, "atoms_within_3.6_Å_of_the_guest_xyz": "H 1.13 -1.18 -0.38; O -1.63 -0.87 -0.27; O 1.62 1.03 0.81; O -1.31 -0.33 2.04; Si -2.57 -0.28 0.94; O -1.46 -0.33 -2.65; O -2.78 1.26 0.49; Si 1.21 2.57 1.53; Si 3.14 0.29 0.79; O 0.02 2.29 2.54; Si -2.19 -1.68 -2.07; O 0.66 3.43 0.30"}, "hops": [{"top_eV": 2.27, "top_is": "the highest point of a pull or a band, as no saddle converged", "neighbours_at_the_top_Å": "O 1.76, H 2.15, O 2.23, O 2.51, O 2.53, O 2.57", "next_site_eV": 1.2, "neighbours_there_Å": "H 1.71, O 1.82, O 2.24, O 2.26, O 2.41", "guest_moves_Å": 1.7, "film's_largest_move_Å": 2.3, "lesser_sites_passed": 1}, {"top_eV": 2.08, "neighbours_at_the_top_Å": "H 1.67, O 1.78, O 2.19, O 2.65", "next_site_eV": 1.0, "neighbours_there_Å": "H 1.69, O 1.82, O 2.19, O 2.21, O 2.56, O 2.82", "guest_moves_Å": 2.4, "film's_largest_move_Å": 3.6}, {"top_eV": 2.1, "neighbours_at_the_top_Å": "H 1.66, O 1.76, O 2.14, O 2.18", "next_site_eV": 1.3, "neighbours_there_Å": "H 1.69, O 1.79, O 2.20, O 2.27, O 2.37", "guest_moves_Å": 3.0, "film's_largest_move_Å": 4.4, "lesser_sites_passed": 3}, {"top_eV": 3.76, "neighbours_at_the_top_Å": "H 1.68, O 1.96, O 2.16, O 2.23, O 2.77", "next_site_eV": 3.16, "neighbours_there_Å": "H 1.69, O 1.98, O 2.09, O 2.12, O 2.55", "guest_moves_Å": 4.3, "film's_largest_move_Å": 2.5, "lesser_sites_passed": 3}, {"top_eV": 3.81, "neighbours_at_the_top_Å": "H 1.68, O 2.06, O 2.20, O 2.22, O 2.30, O 2.38, O 2.52", "next_site_eV": 2.42, "neighbours_there_Å": "H 1.68, O 2.06, O 2.07, O 2.23, O 2.28, O 2.38", "guest_moves_Å": 3.4, "film's_largest_move_Å": 6.5, "lesser_sites_passed": 9}, {"top_eV": 3.97, "neighbours_at_the_top_Å": "H 1.67, O 1.87, O 2.08, O 2.45", "next_site_eV": 3.04, "neighbours_there_Å": "H 1.67, O 1.96, O 1.97, O 2.10", "guest_moves_Å": 3.7, "film's_largest_move_Å": 4.3, "lesser_sites_passed": 4}], "film's_bonds_changed_at_the_end": {"broken": {"H–H": 1}, "made": {"Si–O": 1, "O–H": 1}}, "lasting_change_in_the_film_eV": -6.21}}, "cell 3": {"search": "10 paths that a learned potential proposed, 432 pulls (132 of them drawing together atoms of the film that had lost a bond) and 14 bands met 329 sites and 42 converged saddles, in 24,019 force calls, of which the last 8,175 gained little or nothing.", "barrier_eV": {"r²SCAN": 4.08, "r²SCAN+rVV10": 4.04, "PBEsol": 4.05, "HSE06": 4.13, "DD-PBE0": 4.11}, "r²SCAN": {"lowest_site": {"film's_bonds_changed": {"broken": {"Si–O": 2, "O–H": 1}, "made": {"Si–O": 1, "Si–H": 1}}, "neighbours_Å": "O 1.86, O 1.92, O 2.09, O 2.11, O 2.23", "guest's_Bader_charge_e": 2.06, "cell's_moment_μB": 1.0, "guest's_Hirshfeld_moment_μB": 0.92, "highest_filled_level": {"over_the_film's_valence_edge_eV": 1.76, "share_on_the_guest": 0.85}, "lowest_empty_level": {"over_the_film's_valence_edge_eV": 3.8, "share_on_the_guest": 0.78}, "film's_strain_energy_eV": 8.68, "atoms_within_3.6_Å_of_the_guest_xyz": "O 1.12 0.32 -1.45; O -1.61 -0.70 0.79; O 1.18 0.27 1.71; O 0.55 -2.02 -0.27; O -0.69 2.11 0.22; H -0.21 -2.59 -0.51; H 1.02 1.05 2.29; H -2.29 -1.98 -0.49; Si -1.85 2.36 -0.99; O 2.89 -1.30 0.59; O -1.23 1.84 -2.37; Si 2.14 -2.47 -0.27; Si 2.41 -0.83 2.07; Si -1.98 -1.45 2.18; Si 0.13 3.30 1.09; Si 1.89 0.60 -2.86; O -3.12 1.43 -0.69; O -1.96 -2.75 -0.98"}, "highest_top": {"distance_from_the_lowest_site_Å": 7.0, "film's_bonds_changed_since_then": {"broken": {"Si–O": 1, "Si–H": 1}, "made": {"Si–O": 2, "O–H": 1}}, "neighbours_Å": "H 1.91, O 1.93, O 2.17, O 2.30", "guest's_Bader_charge_e": 1.31, "cell's_moment_μB": 1.0, "guest's_Hirshfeld_moment_μB": 1.17, "highest_filled_level": {"over_the_film's_valence_edge_eV": 2.61, "share_on_the_guest": 0.68}, "lowest_empty_level": {"over_the_film's_valence_edge_eV": 3.99, "share_on_the_guest": 0.66}, "film's_strain_energy_eV": 2.1, "atoms_within_3.6_Å_of_the_guest_xyz": "H 1.74 0.46 0.63; O 1.38 1.34 -0.16; O -1.80 -0.18 1.21; O -1.60 -1.31 -0.99; Si -2.80 -0.58 -0.07; O -1.42 2.01 -2.30; Si 2.56 1.91 -1.17; O -0.93 3.33 -0.12; O -3.26 0.67 -0.98; Si -2.09 -0.13 2.88"}, "hops": [{"top_eV": 3.16, "top_is": "the highest point of a pull or a band, as no saddle converged", "neighbours_at_the_top_Å": "O 1.79, O 1.83, O 2.07, O 2.26", "next_site_eV": 0.38, "neighbours_there_Å": "O 1.76, O 1.86, O 2.08, O 2.25, O 2.54", "guest_moves_Å": 3.4, "film's_largest_move_Å": 3.0, "lesser_sites_passed": 4}, {"top_eV": 2.43, "neighbours_at_the_top_Å": "O 1.84, O 1.84, O 2.08, O 2.20, O 2.83", "next_site_eV": 0.52, "neighbours_there_Å": "O 1.80, O 1.83, O 2.23, O 2.36", "guest_moves_Å": 1.2, "film's_largest_move_Å": 3.5, "lesser_sites_passed": 2}, {"top_eV": 2.89, "top_is": "the highest point of a pull or a band, as no saddle converged", "neighbours_at_the_top_Å": "O 1.84, O 1.99, O 2.08, O 2.21, O 2.68", "next_site_eV": 0.63, "neighbours_there_Å": "O 1.87, O 1.87, O 2.09, H 2.18, O 2.27", "guest_moves_Å": 0.3, "film's_largest_move_Å": 5.6, "lesser_sites_passed": 3}, {"top_eV": 1.73, "neighbours_at_the_top_Å": "O 1.83, H 1.83, O 2.10, O 2.25", "next_site_eV": 0.53, "neighbours_there_Å": "O 1.82, O 1.82, H 2.03, O 2.27, O 2.40", "guest_moves_Å": 1.6, "film's_largest_move_Å": 3.4, "lesser_sites_passed": 3}, {"top_eV": 4.08, "neighbours_at_the_top_Å": "H 1.91, O 1.93, O 2.17, O 2.30", "next_site_eV": 1.22, "neighbours_there_Å": "H 1.69, O 1.78, O 2.17, O 2.20, O 2.73", "guest_moves_Å": 7.5, "film's_largest_move_Å": 3.4, "lesser_sites_passed": 17}, {"top_eV": 3.82, "neighbours_at_the_top_Å": "O 2.15, O 2.19, O 2.23, O 2.43, Si 2.51, O 2.62", "next_site_eV": 2.85, "neighbours_there_Å": "O 2.20, O 2.28, O 2.28, O 2.31", "guest_moves_Å": 4.7, "film's_largest_move_Å": 3.2, "lesser_sites_passed": 8}], "film's_bonds_changed_at_the_end": {"broken": {"Si–O": 1, "Si–H": 1}, "made": {"Si–O": 2, "O–H": 1}}, "lasting_change_in_the_film_eV": -5.69}}}, "doubts": ["Some of these results are doubtful; see the notes after them."], "notes_on_the_results": {"doubts": ["At the highest top in cell 3, the state in DD-PBE0 has a moment of about 3 μB, but the structure was found with 1.", "At the highest top in cell 3, the program questions the state or energy in PBEsol and DD-PBE0 (changed_orbitals).", "In the single step over the highest top in cell 3, one of the film's atoms moves 2.8 Å, and the guest only 0.2 Å. That may be what frees the guest, or a lower chain may avoid it."]}, "run_times": ["further relaxations at one charge, in r²SCAN at the searches' cutoff, in our DFT code, 3 runs (118 atoms): 123 to 167 s each on one H100.", "a stretch of the search for hops, in r²SCAN at the searches' cutoff, in our DFT code, 9 runs (118 atoms): 278 to 4,235 s each on one H100.", "searches for saddles and their ends with a learned potential, and not DFT, 6 runs (118 atoms): 785 to 987 s each on one shared H100.", "saddles from proposed paths, in r²SCAN at the searches' cutoff, in our DFT code, 3 runs (118 atoms): 460 to 750 s each on one H100.", "bands that could complete a lower chain, in r²SCAN at the searches' cutoff, in our DFT code (118 atoms): 68 s on one H100.", "single points in r²SCAN, with the search for lower states, in our DFT code, 12 runs (117 to 118 atoms): 104 to 1,379 s each on 8 vCPUs (AMD EPYC 9755).", "single points in r²SCAN, then r²SCAN+rVV10, then PBEsol, with the search for lower states, in our DFT code, 8 runs (118 atoms): 191 to 502 s each on 8 vCPUs (AMD EPYC 9755).", "single points in HSE06, then DD-PBE0, with the search for lower states, in our DFT code, 8 runs (118 atoms): 31 to 69 s each on one H100.", "relaxations of the film with the guest taken out, in r²SCAN at the searches' cutoff, in our DFT code, 3 runs (117 atoms): 552 to 615 s each on 4 vCPUs (AMD EPYC 9755)."]}